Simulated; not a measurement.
{"formula": "Mg2InGe", "space_group": "P2_1/m", "property": "relaxed structure and formation energy", "method": {"name": "r²SCAN", "program": "dft", "known_error": "On alloys and other crystals with few anions or none in our tests, it missed measured formation enthalpies by 0.05 eV per atom and volumes by 1.5% on average. Its competing phases and elements may have used any of our builds. Put on one zero, their energies agreed within 0.13 meV per atom in nine of ten, but about one magnetic run in fifty ended in another state."}, "notes": ["The hull is built from a list of measured and predicted phases of these elements, in the same method. Most of those were relaxed by a learned potential and then loosely by DFT, which in a few left the potential's cell as it was.", "The states at the Fermi level are averaged over about 0.1 eV.", "A label such as Mg1 counts that element's sites, in the structure's order.", "Our list of phases has no other structure of this formula, so none was compared."], "caution": "Some of these results are doubtful; see the notes after them.", "values": {"formation_energy_eV_per_atom": -0.12, "energy_above_hull_meV_per_atom": 143, "cohesive_energy_eV_per_atom": 2.55, "band_gap_eV": 0.0, "states_at_fermi_level_per_eV_per_atom": 0.26, "unenhanced_sommerfeld_coefficient_mJ_per_K2_per_mol_of_atoms": 0.61, "density_g_per_cm3": 4.57, "volume_Å3_per_atom": 21.46, "magnetic_order": "none", "dimensions_of_bonding": 3, "is_polar": false, "nearest_neighbours_Å": {"Mg–Ge": 2.8, "In–Ge": 2.85}, "neighbours": {"Mg1": "3 Ge (2 at 2.80 and 1 at 2.99 Å), 4 In (1 at 2.85, 1 at 3.05 and 2 at 3.20 Å) and 4 Mg (2 at 3.09 and 2 at 3.32 Å)", "Mg2": "4 Ge (2 at 2.82, 1 at 2.95 and 1 at 3.18 Å), 3 In (2 at 3.14 and 1 at 3.37 Å) and 2 Mg at 3.32 Å", "In": "2 Ge at 2.85 Å, 7 Mg at 2.85 to 3.37 Å and 2 In at 3.31 Å", "Ge": "7 Mg at 2.80 to 3.18 Å and 2 In at 2.85 Å"}, "lowest_mixture_of_other_formulas": [{"formula": "Mg2Ge", "space_group": "Fm-3m", "share_of_atoms": 0.75, "formation_energy_eV_per_atom": -0.351, "structure_is_from": "the Materials Project"}, {"formula": "In", "share_of_atoms": 0.25}], "energy_above_that_mixture_meV_per_atom": 143}, "structure": {"cell": {"a": 5.884, "b": 4.137, "c": 7.231, "beta": 102.74}, "sites": [["Mg", "2e", 0.1004, 0.25, 0.3805], ["Mg", "2e", 0.7369, 0.25, 0.9262], ["In", "2e", 0.5735, 0.25, 0.3441], ["Ge", "2e", 0.1828, 0.25, 0.8031]], "relaxed_in": "r²SCAN", "before_relaxation": {"source": "a guess, made by putting other elements into a known structure and scaling its cell", "space_group": "P2_1/m", "cell": {"a": 5.713, "b": 3.932, "c": 8.258, "beta": 107.87}, "sites": [["Mg", "2e", 0.1946, 0.25, 0.4204], ["Mg", "2e", 0.7219, 0.25, 0.9392], ["In", "2e", 0.6355, 0.25, 0.2855], ["Ge", "2e", 0.148, 0.25, 0.7856]]}}, "notes_on_the_results": {"notes": ["DFT reaches this structure both by itself and after a learned potential has taken the relaxation's first steps. No distortion of lower symmetry was looked for, except any that an order of spins or orbitals brings, so the crystal may be unstable against one.", "The crystal's relaxation moved far from the starting structure.", "The formation energy is relative to hcp Mg, tetragonal In and diamond Ge.", "No moments survive from a start with parallel spins."]}, "run_times": {"relaxation_and_ground_state": ["The learned potential PET-MAD, first guess at the structure, which DFT may not use (8 atoms): 11 s on 4 vCPUs (AMD EPYC).", "r²SCAN single point, 4 runs (8 atoms): from 7 s (180 k-points, light settings) to 17 s (180 k-points, spin-polarised, light settings) on 4 vCPUs (AMD EPYC), summing to 50 s.", "r²SCAN single point (8 atoms, 480 k-points): 8 s on 16 vCPUs (AMD EPYC).", "r²SCAN relaxation, 2 runs (8 atoms): 11 s (240 k-points, 6 steps) and 13 s (480 k-points, 5 steps) on 16 vCPUs (AMD EPYC).", "r²SCAN relaxation, 2 runs (8 atoms): 8 s (80 k-points, 5 steps) and 26 s (96 k-points, 9 steps) on 4 vCPUs (AMD EPYC).", "r²SCAN single point with band energies (8 atoms, 280 k-points, bands at 353 k-points): 9 s on 16 vCPUs (AMD EPYC).", "Together these used 17 vCPU-minutes."]}}